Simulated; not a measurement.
{"series": "Ions by the loss of X from W(O)X2, in the gas", "what_changes": "the ligand X", "about": "These values are gathered from the members' own records, and the series may have further members that aren't given here. A pair of members is compared in the methods that have both. The methods disagree on it if two put it in opposite orders, each by more than any stated margin, and it's otherwise too close to tell if one is within that margin. Signs are counted likewise. A percentage is null where the mean size is within the margin. Agreement between methods doesn't show that they're right.", "quantities": [{"quantity": "the threshold at 0 K of dissociative attachment, with the electron on what is lost, in eV", "methods_and_checks": ["A threshold is the least energy that an electron has to bring for the parts at rest, with no barrier or resonance calculated, and a negative one means that the step gives out energy. Single points in PySCF, in a triple-zeta basis with diffuse functions (quadruple zeta for CCSD(T)), on ωB97X-D3(BJ) structures, with a shared spin–orbit shift and, unless the value is vertical, zero-point energy. A member may never have been made. Each ion has the lowest form that any start reached. Other isomers weren't searched for, and may lie lower. Thresholds of attachment aren't checked against measurements."], "members": [{"member": "e⁻ + W(O)H2 → W(O)H + H⁻ (X = H)", "ωB97M-V": 2.59, "PBE0-D3(BJ)": 2.63, "r²SCAN-D4": 2.6, "B2GP-PLYP-D3(BJ)": 2.78, "CCSD(T)": 2.59}, {"member": "e⁻ + W(O)Me2 → W(O)Me + CH3⁻ (X = Me)", "note": "The singlet of W(O)Me2 lies too close to its triplet to be sure of its spin.", "ωB97M-V": 3.26, "PBE0-D3(BJ)": 3.32, "r²SCAN-D4": 3.28, "B2GP-PLYP-D3(BJ)": 3.33, "CCSD(T)": 3.16}, {"member": "e⁻ + WOF2 → WOF + F⁻ (X = F)", "ωB97M-V": 2.87, "PBE0-D3(BJ)": 2.66, "r²SCAN-D4": 2.82, "B2GP-PLYP-D3(BJ)": 2.85, "CCSD(T)": 2.77}, {"member": "e⁻ + WOCl2 → WOCl + Cl⁻ (X = Cl)", "note": "The singlet of WOCl2 lies too close to its triplet to be sure of its spin.", "ωB97M-V": 1.1, "PBE0-D3(BJ)": 1.12, "r²SCAN-D4": 1.16, "B2GP-PLYP-D3(BJ)": 1.2, "CCSD(T)": 1.06}, {"member": "e⁻ + WOBr2 → WOBr + Br⁻ (X = Br)", "note": "The singlet of WOBr2 lies too close to its triplet to be sure of its spin.", "ωB97M-V": 0.76, "PBE0-D3(BJ)": 0.79, "r²SCAN-D4": 0.81, "B2GP-PLYP-D3(BJ)": 0.93, "CCSD(T)": 0.71}, {"member": "e⁻ + WOI2 → WOI + I⁻ (X = I)", "ωB97M-V": 0.35, "PBE0-D3(BJ)": 0.42, "r²SCAN-D4": 0.41, "B2GP-PLYP-D3(BJ)": 0.64, "CCSD(T)": 0.35}, {"member": "e⁻ + WO(NH2)2 → WO(NH2) + NH2⁻ (X = NH2, amido)", "ωB97M-V": 3.99, "PBE0-D3(BJ)": 3.89, "r²SCAN-D4": 3.89, "B2GP-PLYP-D3(BJ)": 4.08, "CCSD(T)": 3.9}, {"member": "e⁻ + WO(NMe2)2 → WO(NMe2) + NMe2⁻ (X = NMe2, dimethylamido)", "ωB97M-V": 3.74, "PBE0-D3(BJ)": 3.59, "r²SCAN-D4": 3.58, "B2GP-PLYP-D3(BJ)": 3.99}, {"member": "e⁻ + WO(OH)2 → WO(OH) + OH⁻ (X = OH, hydroxo)", "ωB97M-V": 3.66, "PBE0-D3(BJ)": 3.5, "r²SCAN-D4": 3.57, "B2GP-PLYP-D3(BJ)": 3.67, "CCSD(T)": 3.53}, {"member": "e⁻ + WO(OMe)2 → WO(OMe) + OCH3⁻ (X = OMe, methoxo)", "ωB97M-V": 3.45, "PBE0-D3(BJ)": 3.24, "r²SCAN-D4": 3.29, "B2GP-PLYP-D3(BJ)": 3.6, "CCSD(T)": 3.43}], "agreement": {"margin": 0.05, "all methods": {"on_each_member's_sign": {"agree": 10, "disagree": 0}, "on_each_pair's_order": {"agree": 42, "disagree": 1, "too_close_to_tell": 2}}, "PBE0-D3(BJ) against ωB97M-V": {"on_each_member's_sign": {"agree": 10, "disagree": 0}, "on_each_pair's_order": {"agree": 43, "disagree": 1, "too_close_to_tell": 1}, "mean_difference": -0.061, "mean_absolute_difference_as_percent_of_the_mean_size": 4.1, "mean_absolute_difference_in_changes_between_members_as_percent_of_their_mean_size": 8.7}, "r²SCAN-D4 against ωB97M-V": {"on_each_member's_sign": {"agree": 10, "disagree": 0}, "on_each_pair's_order": {"agree": 43, "disagree": 0, "too_close_to_tell": 2}, "mean_difference": -0.036, "mean_absolute_difference_as_percent_of_the_mean_size": 2.9, "mean_absolute_difference_in_changes_between_members_as_percent_of_their_mean_size": 6.7}, "B2GP-PLYP-D3(BJ) against ωB97M-V": {"on_each_member's_sign": {"agree": 10, "disagree": 0}, "on_each_pair's_order": {"agree": 45, "disagree": 0}, "mean_difference": 0.13, "mean_absolute_difference_as_percent_of_the_mean_size": 5.2, "mean_absolute_difference_in_changes_between_members_as_percent_of_their_mean_size": 7.7}, "CCSD(T) against ωB97M-V": {"on_each_member's_sign": {"agree": 9, "disagree": 0}, "on_each_pair's_order": {"agree": 36, "disagree": 0}, "mean_difference": -0.0589, "mean_absolute_difference_as_percent_of_the_mean_size": 2.4, "mean_absolute_difference_in_changes_between_members_as_percent_of_their_mean_size": 3.6}}}, {"quantity": "the threshold at 0 K of dissociative ionisation, in eV", "methods_and_checks": ["A threshold is the least energy that an electron has to bring for the parts at rest, with no barrier or resonance calculated, and a negative one means that the step gives out energy. Single points in PySCF, in a triple-zeta basis with diffuse functions (quadruple zeta for CCSD(T)), on ωB97X-D3(BJ) structures, with a shared spin–orbit shift and, unless the value is vertical, zero-point energy. A member may never have been made. Each ion has the lowest form that any start reached. Other isomers weren't searched for, and may lie lower. The check that follows covers only the members that are marked as within it. On 16 measured thresholds of dissociative ionisation (of halomethanes, three hydrides and three carbonyls), ωB97M-V is off by a mean of 0.25 eV (2.1%), which passes the limit of 3% that was set beforehand, as do its trends."], "members": [{"member": "e⁻ + W(O)H2 → W(O)H⁺ + H + 2 e⁻ (X = H)", "ωB97M-V": 11.28, "PBE0-D3(BJ)": 11.15, "r²SCAN-D4": 11.2, "B2GP-PLYP-D3(BJ)": 11.04, "CCSD(T)": 11.12}, {"member": "e⁻ + W(O)Me2 → W(O)Me⁺ + CH3 + 2 e⁻ (X = Me)", "note": "The singlet of W(O)Me2 lies too close to its triplet to be sure of its spin.", "ωB97M-V": 10.89, "PBE0-D3(BJ)": 10.77, "r²SCAN-D4": 10.62, "B2GP-PLYP-D3(BJ)": 10.65, "CCSD(T)": 10.7}, {"member": "e⁻ + WOF2 → WOF⁺ + F + 2 e⁻ (X = F)", "ωB97M-V": 14.99, "PBE0-D3(BJ)": 14.71, "r²SCAN-D4": 14.85, "B2GP-PLYP-D3(BJ)": 14.88, "CCSD(T)": 14.92}, {"member": "e⁻ + WOCl2 → WOCl⁺ + Cl + 2 e⁻ (X = Cl)", "note": "The singlet of WOCl2 lies too close to its triplet to be sure of its spin.", "ωB97M-V": 13.21, "PBE0-D3(BJ)": 13.17, "r²SCAN-D4": 13.2, "B2GP-PLYP-D3(BJ)": 13.11, "CCSD(T)": 13.1}, {"member": "e⁻ + WOBr2 → WOBr⁺ + Br + 2 e⁻ (X = Br)", "note": "The singlet of WOBr2 lies too close to its triplet to be sure of its spin.", "ωB97M-V": 12.41, "PBE0-D3(BJ)": 12.45, "r²SCAN-D4": 12.47, "B2GP-PLYP-D3(BJ)": 12.41, "CCSD(T)": 12.37}, {"member": "e⁻ + WOI2 → WOI⁺ + I + 2 e⁻ (X = I)", "ωB97M-V": 11.52, "PBE0-D3(BJ)": 11.57, "r²SCAN-D4": 11.54, "B2GP-PLYP-D3(BJ)": 11.58, "CCSD(T)": 11.44}, {"member": "e⁻ + WO(NH2)2 → WO(NH2)⁺ + NH2 + 2 e⁻ (X = NH2, amido)", "note": "The singlet of WO(NH2)⁺ lies too close to its triplet to be sure of its spin.", "ωB97M-V": 12.36, "PBE0-D3(BJ)": 12.1, "r²SCAN-D4": 12.02, "B2GP-PLYP-D3(BJ)": 12.27, "CCSD(T)": 12.3}, {"member": "e⁻ + WO(NMe2)2 → WO(NMe2)⁺ + NMe2 + 2 e⁻ (X = NMe2, dimethylamido)", "note": "The methods disagree on the spin of WO(NMe2)⁺: the triplet is lower in PBE0-D3(BJ) and r²SCAN-D4, by up to 0.11 eV. The relaxed WO(NMe2)⁺ is taken as the singlet in every method. In ωB97M-V, WO(NMe2)⁺ is a mixture of spins (⟨S²⟩ is 0.53, against 0.00 for a pure singlet), and no energy is corrected for that.", "ωB97M-V": 11.39, "PBE0-D3(BJ)": 11.24, "r²SCAN-D4": 11.09, "B2GP-PLYP-D3(BJ)": 11.42}, {"member": "e⁻ + WO(OH)2 → WO(OH)⁺ + OH + 2 e⁻ (X = OH, hydroxo)", "ωB97M-V": 13.45, "PBE0-D3(BJ)": 13.18, "r²SCAN-D4": 13.2, "B2GP-PLYP-D3(BJ)": 13.36, "CCSD(T)": 13.41}, {"member": "e⁻ + WO(OMe)2 → WO(OMe)⁺ + OCH3 + 2 e⁻ (X = OMe, methoxo)", "note": "The singlet of WO(OMe)⁺ lies too close to its triplet to be sure of its spin.", "ωB97M-V": 12.66, "PBE0-D3(BJ)": 12.36, "r²SCAN-D4": 12.31, "B2GP-PLYP-D3(BJ)": 12.65, "CCSD(T)": 12.71}], "agreement": {"margin": 0.05, "all methods": {"on_each_member's_sign": {"agree": 10, "disagree": 0}, "on_each_pair's_order": {"agree": 41, "disagree": 2, "too_close_to_tell": 2}}, "PBE0-D3(BJ) against ωB97M-V": {"on_each_member's_sign": {"agree": 10, "disagree": 0}, "on_each_pair's_order": {"agree": 42, "disagree": 1, "too_close_to_tell": 2}, "mean_difference": -0.146, "mean_absolute_difference_as_percent_of_the_mean_size": 1.3, "mean_absolute_difference_in_changes_between_members_as_percent_of_their_mean_size": 10.8}, "r²SCAN-D4 against ωB97M-V": {"on_each_member's_sign": {"agree": 10, "disagree": 0}, "on_each_pair's_order": {"agree": 41, "disagree": 2, "too_close_to_tell": 2}, "mean_difference": -0.166, "mean_absolute_difference_as_percent_of_the_mean_size": 1.5, "mean_absolute_difference_in_changes_between_members_as_percent_of_their_mean_size": 12.9}, "B2GP-PLYP-D3(BJ) against ωB97M-V": {"on_each_member's_sign": {"agree": 10, "disagree": 0}, "on_each_pair's_order": {"agree": 44, "disagree": 0, "too_close_to_tell": 1}, "mean_difference": -0.079, "mean_absolute_difference_as_percent_of_the_mean_size": 0.8, "mean_absolute_difference_in_changes_between_members_as_percent_of_their_mean_size": 8.4}, "CCSD(T) against ωB97M-V": {"on_each_member's_sign": {"agree": 9, "disagree": 0}, "on_each_pair's_order": {"agree": 35, "disagree": 0, "too_close_to_tell": 1}, "mean_difference": -0.0778, "mean_absolute_difference_as_percent_of_the_mean_size": 0.7, "mean_absolute_difference_in_changes_between_members_as_percent_of_their_mean_size": 5.6}}}, {"quantity": "the threshold at 0 K of dissociative attachment, with the electron on what remains, in eV", "methods_and_checks": ["A threshold is the least energy that an electron has to bring for the parts at rest, with no barrier or resonance calculated, and a negative one means that the step gives out energy. Single points in PySCF, in a triple-zeta basis with diffuse functions (quadruple zeta for CCSD(T)), on ωB97X-D3(BJ) structures, with a shared spin–orbit shift and, unless the value is vertical, zero-point energy. A member may never have been made. Each ion has the lowest form that any start reached. Other isomers weren't searched for, and may lie lower. Thresholds of attachment aren't checked against measurements."], "members": [{"member": "e⁻ + W(O)H2 → W(O)H⁻ + H (X = H)", "note": "In the reference determinant of B2GP-PLYP-D3(BJ), W(O)H⁻ is a mixture of spins (⟨S²⟩ is 2.16, against 2.00 for a pure triplet), which makes B2GP-PLYP-D3(BJ) less sure.", "ωB97M-V": 1.87, "PBE0-D3(BJ)": 1.92, "r²SCAN-D4": 2.01, "B2GP-PLYP-D3(BJ)": 1.91, "CCSD(T)": 1.79}, {"member": "e⁻ + W(O)Me2 → W(O)Me⁻ + CH3 (X = Me)", "note": "The singlet of W(O)Me2 lies too close to its triplet to be sure of its spin.", "ωB97M-V": 1.92, "PBE0-D3(BJ)": 2.07, "r²SCAN-D4": 2.02, "B2GP-PLYP-D3(BJ)": 1.96, "CCSD(T)": 1.79}, {"member": "e⁻ + WOF2 → WOF⁻ + F (X = F)", "note": "The methods disagree on the spin of WOF⁻: the singlet is lower in r²SCAN-D4, by up to 0.08 eV. The relaxed WOF⁻ is taken as the triplet in every method.", "ωB97M-V": 4.28, "PBE0-D3(BJ)": 4.28, "r²SCAN-D4": 4.67, "B2GP-PLYP-D3(BJ)": 4.4, "CCSD(T)": 4.28}, {"member": "e⁻ + WOCl2 → WOCl⁻ + Cl (X = Cl)", "note": "The methods disagree on the spin of WOCl⁻: the singlet is lower in r²SCAN-D4, by up to 0.07 eV. The relaxed WOCl⁻ is taken as the triplet in every method. The singlet of WOCl2 lies too close to its triplet to be sure of its spin.", "ωB97M-V": 2.71, "PBE0-D3(BJ)": 2.99, "r²SCAN-D4": 3.23, "B2GP-PLYP-D3(BJ)": 2.85, "CCSD(T)": 2.68}, {"member": "e⁻ + WOBr2 → WOBr⁻ + Br (X = Br)", "note": "The methods disagree on the spin of WOBr⁻: the singlet is lower in r²SCAN-D4, by up to 0.06 eV. The relaxed WOBr⁻ is taken as the triplet in every method. The singlet of WOBr2 lies too close to its triplet to be sure of its spin.", "ωB97M-V": 2.0, "PBE0-D3(BJ)": 2.37, "r²SCAN-D4": 2.61, "B2GP-PLYP-D3(BJ)": 2.29, "CCSD(T)": 2.05}, {"member": "e⁻ + WOI2 → WOI⁻ + I (X = I)", "note": "The methods disagree on the spin of WOI⁻: the singlet is lower in r²SCAN-D4, by up to 0.04 eV. The relaxed WOI⁻ is taken as the triplet in every method.", "ωB97M-V": 1.26, "PBE0-D3(BJ)": 1.68, "r²SCAN-D4": 1.85, "B2GP-PLYP-D3(BJ)": 1.68, "CCSD(T)": 1.35}, {"member": "e⁻ + WO(NH2)2 → WO(NH2)⁻ + NH2 (X = NH2, amido)", "note": "The methods disagree on the spin of WO(NH2)⁻: the singlet is lower in r²SCAN-D4, by up to 0.02 eV. The relaxed WO(NH2)⁻ is taken as the triplet in every method.", "ωB97M-V": 3.32, "PBE0-D3(BJ)": 3.35, "r²SCAN-D4": 3.46, "B2GP-PLYP-D3(BJ)": 3.49, "CCSD(T)": 3.31}, {"member": "e⁻ + WO(NMe2)2 → WO(NMe2)⁻ + NMe2 (X = NMe2, dimethylamido)", "note": "The methods disagree on the spin of WO(NMe2)⁻: the singlet is lower in r²SCAN-D4, by up to 0.02 eV. The relaxed WO(NMe2)⁻ is taken as the triplet in every method.", "ωB97M-V": 2.95, "PBE0-D3(BJ)": 3.02, "r²SCAN-D4": 3.12, "B2GP-PLYP-D3(BJ)": 3.32}, {"member": "e⁻ + WO(OH)2 → WO(OH)⁻ + OH (X = OH, hydroxo)", "note": "The methods disagree on the spin of WO(OH)⁻: the singlet is lower in r²SCAN-D4, by up to 0.05 eV. The relaxed WO(OH)⁻ is taken as the triplet in every method.", "ωB97M-V": 3.82, "PBE0-D3(BJ)": 3.83, "r²SCAN-D4": 4.07, "B2GP-PLYP-D3(BJ)": 3.98, "CCSD(T)": 3.83}, {"member": "e⁻ + WO(OMe)2 → WO(OMe)⁻ + OCH3 (X = OMe, methoxo)", "note": "The methods disagree on the spin of WO(OMe)⁻: the singlet is lower in r²SCAN-D4, by up to 0.06 eV. The relaxed WO(OMe)⁻ is taken as the triplet in every method.", "ωB97M-V": 3.4, "PBE0-D3(BJ)": 3.41, "r²SCAN-D4": 3.61, "B2GP-PLYP-D3(BJ)": 3.71, "CCSD(T)": 3.54}], "agreement": {"margin": 0.05, "all methods": {"on_each_member's_sign": {"agree": 10, "disagree": 0}, "on_each_pair's_order": {"agree": 43, "disagree": 1, "too_close_to_tell": 1}}, "PBE0-D3(BJ) against ωB97M-V": {"on_each_member's_sign": {"agree": 10, "disagree": 0}, "on_each_pair's_order": {"agree": 43, "disagree": 0, "too_close_to_tell": 2}, "mean_difference": 0.139, "mean_absolute_difference_as_percent_of_the_mean_size": 5.0, "mean_absolute_difference_in_changes_between_members_as_percent_of_their_mean_size": 15.3}, "r²SCAN-D4 against ωB97M-V": {"on_each_member's_sign": {"agree": 10, "disagree": 0}, "on_each_pair's_order": {"agree": 43, "disagree": 1, "too_close_to_tell": 1}, "mean_difference": 0.312, "mean_absolute_difference_as_percent_of_the_mean_size": 11.3, "mean_absolute_difference_in_changes_between_members_as_percent_of_their_mean_size": 19.7}, "B2GP-PLYP-D3(BJ) against ωB97M-V": {"on_each_member's_sign": {"agree": 10, "disagree": 0}, "on_each_pair's_order": {"agree": 44, "disagree": 0, "too_close_to_tell": 1}, "mean_difference": 0.206, "mean_absolute_difference_as_percent_of_the_mean_size": 7.5, "mean_absolute_difference_in_changes_between_members_as_percent_of_their_mean_size": 13.6}, "CCSD(T) against ωB97M-V": {"on_each_member's_sign": {"agree": 9, "disagree": 0}, "on_each_pair's_order": {"agree": 35, "disagree": 0, "too_close_to_tell": 1}, "mean_difference": 0.00444, "mean_absolute_difference_as_percent_of_the_mean_size": 2.2, "mean_absolute_difference_in_changes_between_members_as_percent_of_their_mean_size": 8.0}}}]}